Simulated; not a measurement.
{"formula": "Ba2(OH)2ICl", "space_group": "P3m1", "property": "relaxed structure and formation energy", "method": {"name": "r²SCAN", "program": "dft", "known_error": "On oxides and halides in our tests, it missed measured formation enthalpies by 0.07 eV per atom and volumes by 1% on average. Its competing phases and elements may have used any of our builds. Put on one zero, their energies agreed within 0.13 meV per atom in nine of ten, but about one magnetic run in fifty ended in another state."}, "notes": ["A learned potential took the relaxation's first steps, and DFT finished it. No distortion of lower symmetry was looked for, except any that an order of spins or orbitals brings, so the crystal may be unstable against one.", "The values with spin–orbit coupling rest on a further run, with no atom moved. All the others leave it out.", "The hull is built from a list of measured and predicted phases of these elements, in the same method. Most of those were relaxed by a learned potential and then loosely by DFT, which in a few left the potential's cell as it was.", "The formation energy leaves out zero-point energy, which matters with so much hydrogen.", "A label such as Ba1 counts that element's sites, in the structure's order.", "Our list of phases has no other structure of this formula, so none was compared.", "The gap in r²SCAN is typically 20 to 30% too narrow, by our tests.", "With spin–orbit coupling a gap in r²SCAN is usually too narrow, so it needn't be nearer the real one than the gap without."], "structure": {"cell": {"a": 4.493, "c": 11.108}, "sites": [["Ba", "1a", 0, 0, 0], ["Ba", "1b", "1/3", "2/3", 0.4606], ["O", "1c", "2/3", "1/3", 0.4026], ["O", "1c", "2/3", "1/3", 0.9416], ["H", "1c", "2/3", "1/3", 0.3156], ["H", "1c", "2/3", "1/3", 0.8544], ["I", "1a", 0, 0, 0.6792], ["Cl", "1b", "1/3", "2/3", 0.174]], "relaxed_in": "r²SCAN", "before_relaxation": {"source": "a calculated one from the Open Quantum Materials Database", "space_group": "P3m1", "cell": {"a": 4.495, "c": 11.045}, "sites": [["Ba", "1a", 0, 0, 0], ["Ba", "1b", "1/3", "2/3", 0.4623], ["O", "1c", "2/3", "1/3", 0.4027], ["O", "1c", "2/3", "1/3", 0.9376], ["H", "1c", "2/3", "1/3", 0.3142], ["H", "1c", "2/3", "1/3", 0.8489], ["I", "1a", 0, 0, 0.6803], ["Cl", "1b", "1/3", "2/3", 0.1744]]}}, "values": {"formation_energy_eV_per_atom": -2.183, "energy_above_hull_meV_per_atom": 25, "cohesive_energy_eV_per_atom": 4.31, "band_gap_eV": 4.13, "gap_is_direct": true, "least_direct_gap_eV": 4.13, "density_g_per_cm3": 4.03, "volume_Å3_per_atom": 24.28, "magnetic_order": "none", "formation_energy_with_spin_orbit_eV_per_atom": -2.18, "band_gap_with_spin_orbit_eV": 3.81, "least_direct_gap_with_spin_orbit_eV": 3.81, "dimensions_of_bonding": 3, "is_polar": true, "nearest_neighbours_Å": {"O–H": 0.97, "Ba–O": 2.67, "H–Cl": 3.03, "H–I": 3.24}, "neighbours": {"Ba1": "3 O at 2.67 Å, 3 Cl at 3.24 Å and 1 I at 3.56 Å", "Ba2": "3 O at 2.67 Å, 1 Cl at 3.18 Å and 3 I at 3.55 Å", "O1 and O2": "1 H at 0.97 Å and 3 Ba at 2.67 Å", "H1": "1 O at 0.97 Å, facing 3 Cl at 3.03 Å (O–H···Cl 121°, beyond van der Waals contact)", "H2": "1 O at 0.97 Å, facing 3 I at 3.24 Å (O–H···I 127°, beyond van der Waals contact)", "I": "3 H at 3.24 Å (bonded to other atoms) and 4 Ba (3 at 3.55 and 1 at 3.56 Å)", "Cl": "3 H at 3.03 Å (bonded to other atoms) and 4 Ba (1 at 3.18 and 3 at 3.24 Å)"}, "lowest_mixture_of_other_formulas": [{"formula": "Ba(OH)Cl", "space_group": "Pnma", "share_of_atoms": 0.5, "formation_energy_eV_per_atom": -2.343, "structure_is_from": "the Materials Project"}, {"formula": "Ba(OH)I", "space_group": "Pnma", "share_of_atoms": 0.5, "formation_energy_eV_per_atom": -2.072, "structure_is_from": "the Materials Project"}], "energy_above_that_mixture_meV_per_atom": 25}, "notes_on_the_results": {"notes": ["Through its 3 O, 1 I and 3 Cl, Ba1 shares edges with 6 Ba, and corners with 6 Ba. Through its 3 O, 3 I and 1 Cl, Ba2 shares edges with 6 Ba, and corners with 6 Ba.", "The formation energy is relative to bcc Ba, O₂ molecules, H₂ molecules, solid I₂ and Cl₂ molecules.", "No moments survive from a start with parallel spins.", "The band gap is direct, at Γ. The valence bands are as high at A, to within 0.01 eV."]}, "run_times": {"relaxation_and_ground_state": ["The learned potential PET-MAD, first guess at the structure, which DFT may not use (8 atoms): 14 s on 4 vCPUs (AMD EPYC).", "r²SCAN single point, 3 runs (8 atoms): from 5 s (36 k-points) to 26 s (50 k-points, spin-polarised) on 4 vCPUs (Intel Xeon), summing to 56 s.", "r²SCAN relaxation (8 atoms, 50 k-points, 5 steps): 25 s on 4 vCPUs (Intel Xeon).", "r²SCAN single point with band energies, 2 runs (8 atoms, 50 k-points): 10 s (bands at 13 k-points) and 12 s (bands at 52 k-points) on 4 vCPUs (Intel Xeon).", "r²SCAN+SOC single point with band energies (8 atoms, 36 k-points, bands at 7 k-points): 12 s on 4 vCPUs (Intel Xeon).", "r²SCAN+SOC single point with band energies (8 atoms, 36 k-points, with a search for the band edges over many further k-points): 12 s on 16 vCPUs (Intel Xeon).", "Together these used 12 vCPU-minutes."]}}